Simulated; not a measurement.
{"formula": "Cs2CuBr3", "space_group": "C2/c", "property": "effective masses", "method": {"name": "r²SCAN+rVV10 without spin–orbit coupling or phonons, as the bare bands' conductivity masses, averaged over each edge's carriers at 300 K", "program": "The DFT code and BoltzTraP2 26.3.1", "known_error": "We have no test on bands as narrow as its holes', whose masses depend strongly on the functional, and whose real carriers often hop as small polarons, while in our tests the electrons' masses of 12 semiconductors were 8% off HSE06's."}, "notes": ["A carrier's mass is the harmonic mean over directions.", "The distance to the next band is the least at one k-point, among the states within 0.1 eV of the edge.", "The remaining notes are on the crystal's structure and ground state.", "r²SCAN binds monovalent Cu in halides too weakly against divalent Cu and the metal, by 0.3 to 0.5 eV for each Cu atom in our tests against measurement. So it makes the real CuCl, CuBr and CuI unstable, and halides with less Cu too stable.", "r²SCAN+rVV10 puts Cu's and Ag's filled d levels too high, so such a compound's gap is typically 1 to 2 eV too narrow, and can close."], "caution": "Some of these results are doubtful; see the notes after them.", "structure": {"cell": {"a": 11.336, "b": 8.662, "c": 9.633, "beta": 114.62}, "sites": [["Cs", "8f", 0.1515, 0.2034, 0.1579], ["Cu", "4e", 0, 0.5834, 0.25], ["Br", "4e", 0, 0.8567, 0.25], ["Br", "8f", 0.152, 0.4439, 0.4575]], "relaxed_in": "r²SCAN+rVV10", "starting_structure": "a calculated one from the Alexandria database"}, "values": {"electron_mass_mₑ": 0.37, "electron_masses_by_direction_mₑ": {"along b": 0.34, "at 5° from [101]": 0.36, "at 5° from [10−1]": 0.42}, "electron_density_of_states_mass_mₑ": 0.37, "effective_density_of_conduction_states_at_300_K_per_cm3": 5.5e+18, "conduction_bottom_at": "Γ", "distance_to_the_next_conduction_band_eV": 0.98, "hole_mass_mₑ": 9.6, "hole_masses_by_direction_mₑ": {"at 2° from [101]": 4.7, "along b": 12, "at 8° from [10−1]": 47}, "hole_density_of_states_mass_mₑ": 13, "effective_density_of_valence_states_at_300_K_per_cm3": 1.1e+21, "valence_top_at": "Γ", "distance_to_the_next_valence_band_eV": 0.0}, "ground_state": {"method": "r²SCAN+rVV10", "program": "dft", "energy_above_hull_meV_per_atom": 17, "magnetic_order": "none"}, "notes_on_the_results": {"notes": ["A check of the slopes at some points suggests that the interpolation makes the holes about 9% too heavy."]}, "run_times": {"this_property": ["r²SCAN+rVV10 single point with band energies, 6 runs (12 atoms, 30 k-points): from 6 s (bands at 35 k-points) to 65 s (bands at 262 k-points) on 16 vCPUs, summing to 2.8 min.", "BoltzTraP2, band interpolation and Boltzmann transport (12 atoms, 5 bands, 593 irreducible k-points): 24 s on 4 vCPUs (AMD EPYC).", "Together these used 46 vCPU-minutes."]}}